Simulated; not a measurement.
{"formula": "ScZr5C6", "space_group": "C2/m", "property": "electric field gradients and quadrupole couplings", "method": {"name": "r²SCAN", "program": "dft", "known_error": "In our tests on 74 crystals, 83 quadrupole couplings of various elements lay typically 10% from the measured ones, and within 25% four times in five, though small ones can be far off."}, "notes": ["The gradients are for atoms at rest. Vzz is the tensor's principal value of largest size. A coupling is the size of eQVzz/h, for the isotope's tabulated quadrupole moment Q (Stone, IAEA, INDC(NDS)-0833, 2021). A site's number counts its element's sites in the structure's order."], "structure": {"cell": {"a": 5.763, "b": 9.979, "c": 5.761, "beta": 109.49}, "sites": [["Sc", "2a", 0, 0, 0], ["Zr", "2d", 0, 0.5, 0.5], ["Zr", "4g", 0, 0.3331, 0], ["Zr", "4h", 0, 0.1661, 0.5], ["C", "4i", 0.2521, 0, 0.7483], ["C", "8j", 0.2484, 0.3321, 0.7491]], "relaxed_in": "r²SCAN", "starting_structure": "a calculated one from the Alexandria database"}, "values": {"sites": {"Sc": {"Vzz_1e21_V_per_m2": 0.09, "asymmetry": 0.02, "Vzz_axis": "towards a neighbouring C", "isotope": "45Sc", "quadrupole_coupling_size_MHz": 0.487, "highest_NQR_line_MHz": 0.104}, "Zr1": {"Vzz_1e21_V_per_m2": -1.43, "asymmetry": 0.16, "isotope": "91Zr", "quadrupole_coupling_size_MHz": 6.09, "highest_NQR_line_MHz": 1.82}, "Zr2": {"Vzz_1e21_V_per_m2": 0.11, "asymmetry": 0.72, "isotope": "91Zr", "quadrupole_coupling_size_MHz": 0.452, "highest_NQR_line_MHz": 0.125}, "Zr3": {"Vzz_1e21_V_per_m2": 0.77, "asymmetry": 0.09, "isotope": "91Zr", "quadrupole_coupling_size_MHz": 3.28, "highest_NQR_line_MHz": 0.982}, "C1": {"Vzz_1e21_V_per_m2": -0.1, "asymmetry": 0.45}, "C2": {"Vzz_1e21_V_per_m2": 0.06, "asymmetry": 0.55}}}, "ground_state": {"method": "r²SCAN", "program": "dft", "energy_above_hull_meV_per_atom": 28, "magnetic_order": "none"}, "notes_on_the_results": {"notes": ["At Zr1, Zr2, Zr3, C1 and C2, a coarser mesh of k-points may change the gradient by up to a quarter, or by 0.04 × 10²¹ V/m² where it is small."]}, "run_times": {"this_property": ["r²SCAN single point with electric field gradients, 2 runs (12 atoms): 11 s (576 k-points) and 17 s (11×11×11 k-mesh) on 16 vCPUs (AMD EPYC)."]}}